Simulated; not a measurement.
{"formula": "YPdSi", "space_group": "Imm2", "property": "electric field gradients and quadrupole couplings", "method": {"name": "r²SCAN", "program": "our DFT code", "known_error": "In our tests on 74 crystals, 83 quadrupole couplings of various elements lay typically 10% from the measured ones, and within 25% four times in five, though small ones can be far off."}, "notes": ["The gradients are for atoms at rest. Vzz is the tensor's principal value of largest size. A coupling is the size of eQVzz/h, for the isotope's tabulated quadrupole moment Q (Stone, IAEA, INDC(NDS)-0833, 2021). A site's number counts its element's sites in the structure's order."], "caution": "Some of these results are doubtful; see the notes after them.", "structure": {"cell": {"a": 4.308, "b": 21.02, "c": 7.458}, "sites": [["Y", "2a", 0, 0, 0], ["Y", "2b", 0, 0.5, 0.0913], ["Y", "4d", 0, 0.1676, 0.0833], ["Y", "4d", 0, 0.3338, 0.9995], ["Pd", "4d", 0, 0.1048, 0.7105], ["Pd", "4d", 0, 0.2681, 0.3711], ["Pd", "4d", 0, 0.4285, 0.7148], ["Si", "4d", 0, 0.0615, 0.3829], ["Si", "4d", 0, 0.2336, 0.7005], ["Si", "4d", 0, 0.4036, 0.383]], "relaxed_in": "r²SCAN", "starting_structure": "a calculated one from the Alexandria database"}, "values": {"sites": {"Y1": {"Vzz_1e21_V_per_m2": 2.1, "asymmetry": 0.68}, "Y2": {"Vzz_1e21_V_per_m2": 1.43, "asymmetry": 0.06}, "Y3": {"Vzz_1e21_V_per_m2": 3.1, "asymmetry": 0.33}, "Y4": {"Vzz_1e21_V_per_m2": 0.39, "asymmetry": 0.43}, "Pd1": {"Vzz_1e21_V_per_m2": 4.5, "asymmetry": 0.58, "Vzz_axis": "towards a neighbouring Si", "isotope": "105Pd", "quadrupole_coupling_size_MHz": 71.9, "highest_NQR_line_MHz": 20.4}, "Pd2": {"Vzz_1e21_V_per_m2": 8.54, "asymmetry": 0.26, "Vzz_axis": "at 85° to its shortest bond (to Si)", "isotope": "105Pd", "quadrupole_coupling_size_MHz": 136, "highest_NQR_line_MHz": 40.3}, "Pd3": {"Vzz_1e21_V_per_m2": 15.7, "asymmetry": 0.1, "Vzz_axis": "at 88° to its shortest bond (to Si)", "isotope": "105Pd", "quadrupole_coupling_size_MHz": 250, "highest_NQR_line_MHz": 74.9}, "Si1": {"Vzz_1e21_V_per_m2": 3.3, "asymmetry": 0.29}, "Si2": {"Vzz_1e21_V_per_m2": 2.08, "asymmetry": 0.04}, "Si3": {"Vzz_1e21_V_per_m2": 2.93, "asymmetry": 0.06}}}, "ground_state": {"method": "r²SCAN", "program": "our DFT code", "energy_above_hull_meV_per_atom": 6, "magnetic_order": "none"}, "notes_on_the_results": {"notes": ["By Löwdin's projections, Pd1's d orbitals hold 9.24 electrons, and dxy + dx²−y² − (dxz + dyz)/2 − dz² is −0.02, with z along the axis of Vzz; Pd2's d orbitals hold 9.24 electrons, and dxy + dx²−y² − (dxz + dyz)/2 − dz² is −0.05, with z along the axis of Vzz; Pd3's d orbitals hold 9.27 electrons, and dxy + dx²−y² − (dxz + dyz)/2 − dz² is −0.08, with z along the axis of Vzz. These counts move charge from anions to cations, so they compare only between sites with like neighbours, and to about 0.03 electron. A positive imbalance makes Vzz more positive, but uneven p orbitals, which aren't counted, often outweigh it.", "The gradient at Pd1, Pd2 and Pd3 is what is left of large parts that cancel. In our repeats of gradients over 0.3 × 10²¹ V/m² that passed our other checks, our DFT code's and VASP's sizes differed by over a quarter at 3 of 36 sites of Pd and 12 of 55 of Pt.", "At Y1, Y2, Y3, Y4, Si1, Si2 and Si3, a coarser mesh of k-points may change the gradient by up to a quarter, or by 0.04 × 10²¹ V/m² where it is small.", "The remaining notes are on the crystal's structure and ground state.", "The crystal lies 6 meV per atom above another structure of this formula, one from the Materials Project in space group Pmmn."]}, "run_times": {"this_property": ["Our DFT code, r²SCAN single point with electric field gradients, 2 runs (18 atoms): 42 s (288 k-points) and 72 s (675 k-points) on 16 vCPUs (Intel Xeon).", "Our DFT code, r²SCAN single point (18 atoms, 288 k-points): 60 s on 16 vCPUs (Intel Xeon).", "Together these used 46 vCPU-minutes."]}}